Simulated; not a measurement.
{"formula": "Ni2RhPt9", "space_group": "P4/mmm", "property": "magnetic moments under pressure", "method": {"name": "r²SCAN, from cells of slightly less and more volume with the shape and atoms relaxed, at 0 K", "program": "dft", "known_error": "In our tests of r²SCAN on three strongly magnetic metals, the net moment's fall with pressure was within 12% of the measured one in two of them, but three times too small in YFe₂, and in 29 crystals whose d ln m/d ln V was 1 or more, another meta-GGA found no magnetic order in half, and typically differed by a factor of two in the rest."}, "notes": ["The values leave out spin–orbit coupling.", "The remaining notes are on the crystal's structure and ground state.", "The magnetic orders were compared without spin–orbit coupling, which is strong on Rh, and can change which is lowest.", "r²SCAN can give a metal moments that are too large, or that the real one lacks, and can choose the wrong order."], "caution": "Some of these results are doubtful; see the notes after them.", "structure": {"cell": {"a": 3.874, "c": 11.618}, "sites": [["Ni", "2g", 0, 0, 0.335], ["Rh", "1a", 0, 0, 0], ["Pt", "1c", 0.5, 0.5, 0], ["Pt", "2e", 0, 0.5, 0.5], ["Pt", "2h", 0.5, 0.5, 0.3357], ["Pt", "4i", 0, 0.5, 0.1708]], "relaxed_in": "r²SCAN", "starting_structure": "a calculated one from the Alexandria database"}, "values": {"log_moment_slope_with_log_volume": 1.98, "hydrostatic_bulk_modulus_GPa": 254}, "ground_state": {"method": "r²SCAN", "program": "dft", "energy_above_hull_meV_per_atom": 11, "magnetic_order": "ferromagnetic"}, "notes_on_the_results": {"notes": ["With 2% less and more volume (steps of 0.02 in ln V), and the shape and atoms relaxed, in the same magnetic order, the pressure changes by +5.35 and −4.81 GPa, which is a bulk modulus of 254 GPa. Each 1% of volume changes a by 0.34% and c by 0.32%.", "The integral of the spin density's size, which is 0.56 μB per atom, changes by −4.10% when squeezed and by +3.81% when stretched, so d ln m/d ln V is 1.98. The net moment changes by −0.242 and +0.222 μB per formula unit.", "Its elastic constants didn't settle whether the structure is mechanically stable, and these results are for it with its symmetry kept."]}, "run_times": {"this_property": ["r²SCAN relaxation in a fixed cell, 5 runs (12 atoms, 486 k-points, spin-polarised): from 20 s to 35 s (both of those: 3 steps) on 16 vCPUs, summing to 2.3 min."]}}